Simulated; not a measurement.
{"formula": "TiV8", "space_group": "I4/mmm", "property": "orbital make-up of the electronic states", "method": {"name": "r²SCAN, with Löwdin's projections of the states", "program": "our DFT code", "known_error": "In our tests on 61 crystals, our DFT code and VASP agreed within 0.05 eV on a centre and 1 point on a share nine times in ten, but another choice of orbitals often changes a share by 10 to 60% of itself, and typically moves a centre by 0.1 eV, or by 0.3 for an early metal's d and 0.7 for a metal's p."}, "notes": ["Our DFT code projects the states on free atoms' orbitals, made orthogonal by Löwdin's method, and our own script averages over energy, so counts and shares are approximate.", "A shell's centre is the mean energy of the middle 80% of its filled states, over all its element's atoms, and its marks are the means around their 10% and 90% points. Its count includes its share of the bonds, so a formally empty shell has one too.", "Energies are from the Fermi level, and states are counted down to −17 eV. A shell may have gaps between its marks, so its centre is a mean and needn't be a level. Weight in a distant band can pull a mark far out, and the centre too.", "Densities of states are of both spins, and are converged to about 5%, except beside narrow peaks and in dips. Those at the Fermi level are averaged over about 0.1 eV, so beside a steep edge they take in its tail.", "The rest of the states lies in shells that aren't named, such as most elements' outer s, or in no orbital, as between the atoms. Most metals' empty p shells aren't projected on, so their neighbours' counts and shares take in part of that weight."], "caution": "The crystal's structure or ground state is in some doubt; see the notes after the results.", "values": {"filled_shells": {"Ti 3d": {"electrons_per_atom": 3.0, "centre_eV": -1.52, "lower_mark_eV": -3.1, "upper_mark_eV": -0.3}, "V 3d": {"electrons_per_atom": 4.0, "centre_eV": -1.52, "lower_mark_eV": -3.0, "upper_mark_eV": -0.3}}, "states_at_the_fermi_level_per_eV_per_atom": 1.11, "mean_states_per_eV_per_atom_in_ranges_from_the_fermi_level": {"−1.5 to 0 eV": 1.47, "−0.3 to 0 eV": 1.26, "0 to 0.3 eV": 1.07, "0 to 1.5 eV": 0.94}, "shares_at_the_fermi_level_percent": {"V 3d": 80, "Ti 3d": 9, "the rest": 12}, "states_at_the_fermi_level_per_eV_per_atom_of_its_element": {"Ti 3d": 0.85, "V 3d": 0.99}}, "structure": {"cell": {"a": 7.465, "c": 4.484}, "sites": [["Ti", "2a", 0, 0, 0], ["V", "8h", 0.3317, 0.3317, 0], ["V", "8i", 0.3394, 0, 0]], "relaxed_in": "r²SCAN", "starting_structure": "a calculated one from the Alexandria database"}, "ground_state": {"method": "r²SCAN", "program": "our DFT code", "energy_above_hull_meV_per_atom": 107, "magnetic_order": "antiferromagnetic"}, "notes_on_the_results": {"notes": ["Within 1.5 eV of the Fermi level the density of states, per eV and atom and averaged over about 0.1 eV, is highest (1.74) at −0.95 eV. Within 1.5 eV of the Fermi level it is lowest (0.56) at +0.90 eV.", "The remaining notes are on the crystal's structure and ground state.", "DFT often gives a metal weak moments that the real one lacks, so this one's may not be real.", "In its magnetic order, a distortion strains the crystal by up to 1.5%, which is averaged out in the structure that is given."]}, "run_times": {"this_property": ["Our DFT code, r²SCAN single point with density of states (9 atoms, 9×9×9 k-mesh, 17×17×17 k-mesh for the density of states, spin-polarised): 6.8 min on 16 vCPUs (Intel Xeon)."]}}